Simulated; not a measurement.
{"formula": "ZrCoNi4", "space_group": "F-43m", "property": "Bader charges", "method": {"name": "r²SCAN, with Bader's analysis of the density", "program": "our DFT code", "known_error": "In our tests on over 100 crystals, our DFT code's and VASP's mean charges of an element differed by 0.01 e in the median, and by about 0.3 e at most, in perchlorates, where our DFT code's match a calculation with all the electrons."}, "notes": ["A Bader charge is not an oxidation state: in a salt it's usually smaller, and in an alloy it also counts how the atoms share the space.", "Our own script averages the atoms' charges, and gives any maximum of the density on a bond between two like atoms of a non-metal or metalloid to those atoms.", "Electrons between the atoms, as in an electride, count as an atom's unless the density has a maximum there.", "The remaining notes are on the crystal's structure and ground state.", "r²SCAN puts the magnetic metals Cr, Fe and Co too low in energy beside many of their compounds, so one that has been made can seem unstable, most of all where that element is among its competing phases.", "r²SCAN can give a metal moments that are too large, or that the real one lacks, and can choose the wrong order."], "values": {"mean_charges_e": {"Zr": 1.67, "Co": 0.01, "Ni": -0.42}, "mean_basin_volumes_Å3": {"Zr": 12.6, "Co": 13.1, "Ni": 12.1}}, "structure": {"cell": {"a": 6.672}, "sites": [["Zr", "4a", 0, 0, 0], ["Co", "4c", 0.25, 0.25, 0.25], ["Ni", "16e", 0.6239, 0.6239, 0.6239]], "relaxed_in": "r²SCAN", "starting_structure": "a calculated one from the Alexandria database"}, "ground_state": {"method": "r²SCAN", "program": "our DFT code", "energy_above_hull_meV_per_atom": 29, "magnetic_order": "ferromagnetic"}, "run_times": {"this_property": ["Our DFT code, r²SCAN single point with Bader charges (6 atoms, 12×12×12 k-mesh, spin-polarised): 66 s on 4 vCPUs (AMD EPYC)."]}}